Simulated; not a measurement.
{"formula": "TiTaTe4", "space_group": "P2/m", "property": "orbital make-up of the electronic states", "method": {"name": "r²SCAN+rVV10, with Löwdin's projections of the states", "program": "our DFT code", "known_error": "In our tests on 61 crystals, our DFT code and VASP agreed within 0.05 eV on a centre and 1 point on a share nine times in ten, but another choice of orbitals often changes a share by 10 to 60% of itself, and typically moves a centre by 0.1 eV, or by 0.3 for an early metal's d and 0.7 for a metal's p."}, "notes": ["Our DFT code projects the states on free atoms' orbitals, made orthogonal by Löwdin's method, and our own script averages over energy, so counts and shares are approximate.", "A shell's centre is the mean energy of the middle 80% of its filled states, over all its element's atoms, and its marks are the means around their 10% and 90% points. Its count includes its share of the bonds, so a formally empty shell has one too.", "Energies are from the Fermi level, and states are counted down to −17 eV. A shell may have gaps between its marks, so its centre is a mean and needn't be a level. Weight in a distant band can pull a mark far out, and the centre too.", "Densities of states are of both spins, and are converged to about 5%, except beside narrow peaks and in dips. Those at the Fermi level are averaged over about 0.1 eV, so beside a steep edge they take in its tail.", "The rest of the states lies in shells that aren't named, such as most elements' outer s, or in no orbital, as between the atoms. Most metals' empty p shells aren't projected on, so their neighbours' counts and shares take in part of that weight.", "These states are calculated without spin–orbit coupling, which would split Ta 5d and Te 5p."], "caution": "The crystal's structure or ground state is in some doubt; see the notes after the results.", "structure": {"cell": {"a": 6.476, "b": 3.732, "c": 7.289, "beta": 107.3}, "sites": [["Ti", "1a", 0, 0, 0], ["Ta", "1e", 0.5, 0.5, 0], ["Te", "2m", 0.2458, 0, 0.747], ["Te", "2n", 0.2486, 0.5, 0.2507]], "relaxed_in": "r²SCAN+rVV10", "starting_structure": "a calculated one from the Alexandria database"}, "values": {"filled_shells": {"Ti 3d": {"electrons_per_atom": 2.9, "centre_eV": -2.33, "lower_mark_eV": -5.8, "upper_mark_eV": -0.4}, "Ta 5d": {"electrons_per_atom": 4.0, "centre_eV": -2.95, "lower_mark_eV": null, "upper_mark_eV": -0.5}, "Te 5s": {"electrons_per_atom": 1.8, "centre_eV": -11.49, "lower_mark_eV": -12.4, "upper_mark_eV": -8.0}, "Te 5p": {"electrons_per_atom": 4.3, "centre_eV": -3.12, "lower_mark_eV": -5.0, "upper_mark_eV": -1.3}}, "states_at_the_fermi_level_per_eV_per_atom": 0.53, "mean_states_per_eV_per_atom_in_ranges_from_the_fermi_level": {"−1.5 to 0 eV": 0.42, "−0.3 to 0 eV": 0.43, "0 to 0.3 eV": 0.72, "0 to 1.5 eV": 0.86}, "shares_at_the_fermi_level_percent": {"Ti 3d": 39, "Ta 5d": 34, "Te 5p": 22, "Te 5s": 1, "the rest": 4}, "states_at_the_fermi_level_per_eV_per_atom_of_its_element": {"Ti 3d": 1.25, "Ta 5d": 1.08, "Te 5s": 0.006, "Te 5p": 0.18}}, "ground_state": {"method": "r²SCAN+rVV10", "program": "our DFT code", "energy_above_hull_meV_per_atom": 24, "magnetic_order": "none"}, "notes_on_the_results": {"notes": ["Part of Ta 5d lies far down, among the s bands, which pull its lower mark down to −7.5 eV, so that isn't given as a value.", "Within 1.5 eV of the Fermi level the density of states, per eV and atom and averaged over about 0.1 eV, is highest (1.60) at +1.45 eV. Within 1.5 eV of the Fermi level it is lowest (0.28) at −0.75 eV.", "The remaining notes are on the crystal's structure and ground state.", "Another structure of this formula, one from the Materials Project in space group P-3m1, lies 5 meV per atom below the crystal."]}, "run_times": {"this_property": ["Our DFT code, r²SCAN+rVV10 single point with density of states (6 atoms, 300 k-points, 1,980-point k-mesh for the density of states): 42 s on 16 vCPUs (Intel Xeon)."]}}